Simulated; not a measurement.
{"formula": "MoTeSe", "space_group": "R3m", "property": "relaxed structure and formation energy", "method": {"name": "r²SCAN+rVV10", "program": "dft", "known_error": "On layered crystals in our tests, it missed measured formation enthalpies by 0.08 eV per atom and volumes by 1.9% on average. Its competing phases and elements may have used one too. Put on one zero, their energies agreed within 0.13 meV per atom in nine of ten, but about one magnetic run in fifty ended in another state."}, "notes": ["A learned potential took the relaxation's first steps, and DFT finished it. No distortion of lower symmetry was looked for, except any that an order of spins or orbitals brings, so the crystal may be unstable against one.", "The values with spin–orbit coupling rest on a further run, with no atom moved. All the others leave it out.", "The hull is built from a list of measured and predicted phases of these elements, in the same method. Most of those were relaxed by a learned potential and then loosely by DFT, which in a few left the potential's cell as it was.", "In our tests the cohesive energies of 22 transition metals missed by 0.4 eV per atom on average, and a compound carries its elements' errors in proportion.", "The formation energy is relative to bcc Mo, trigonal Te and trigonal Se.", "Without spin–orbit coupling, a narrow gap in r²SCAN+rVV10 of a compound of Sb, Te, Hg or Tl can be too wide as well as too narrow."], "caution": "Some of these results are doubtful; see the notes after them.", "structure": {"cell": {"a": 3.426, "c": 20.419}, "sites": [["Mo", "3a", 0, 0, 0], ["Te", "3a", 0, 0, 0.2426], ["Se", "3a", 0, 0, 0.4117]], "relaxed_in": "r²SCAN+rVV10", "before_relaxation": {"source": "a calculated one from the Open Quantum Materials Database", "space_group": "R3m", "cell": {"a": 3.436, "c": 20.872}, "sites": [["Mo", "3a", 0, 0, 0], ["Te", "3a", 0, 0, 0.2438], ["Se", "3a", 0, 0, 0.4107]]}}, "values": {"formation_energy_eV_per_atom": -0.503, "energy_above_hull_meV_per_atom": 27, "cohesive_energy_eV_per_atom": 4.24, "band_gap_eV": 0.82, "gap_is_direct": false, "least_direct_gap_eV": 1.35, "density_g_per_cm3": 7.26, "volume_Å3_per_atom": 23.07, "magnetic_order": "none", "formation_energy_with_spin_orbit_eV_per_atom": -0.498, "band_gap_with_spin_orbit_eV": 0.8, "least_direct_gap_with_spin_orbit_eV": 1.22, "dimensions_of_bonding": 2, "is_polar": true, "nearest_neighbours_Å": {"Mo–Se": 2.54, "Mo–Te": 2.71}, "neighbours": {"Mo": "3 Se at 2.54 Å and 3 Te at 2.71 Å [MoSe₃Te₃ trigonal prism]", "Te": "3 Mo at 2.71 Å", "Se": "3 Mo at 2.54 Å"}, "shortest_distances_of_other_pairs_Å": {"Mo–Mo": 3.43}, "lowest_mixture_of_other_formulas": [{"formula": "MoTe2", "space_group": "P6_3/mmc", "share_of_atoms": 0.5, "formation_energy_eV_per_atom": -0.306, "structure_is_from": "the Materials Project"}, {"formula": "MoSe2", "space_group": "R3m", "share_of_atoms": 0.5, "formation_energy_eV_per_atom": -0.754, "structure_is_from": "the Materials Project"}], "energy_above_that_mixture_meV_per_atom": 27}, "notes_on_the_results": {"notes": ["Through its 3 Te and 3 Se, Mo shares edges with 6 Mo.", "The strongest bonds, judged by their lengths, form layers, and the shortest contact between those is Te–Se at 3.89 Å.", "Another structure of this formula, one from the Materials Project in space group P-3m1, lies 3 meV per atom above the crystal, which counts as a tie, and has nearly the same volume.", "No moments survive from a start with parallel spins.", "The band gap is indirect, from the zone-boundary point k = (0, 0, 1.5) to a point near k = (0.2, 0.2, 0). The least direct gap lies at a point near k = (0.33, 0.33, 0). Here k is in the reciprocal axes of the conventional cell."]}, "run_times": {"relaxation_and_ground_state": ["The learned potential PET-MAD, first guess at the structure, which DFT may not use (3 atoms): 11 s on 4 vCPUs (AMD EPYC).", "r²SCAN+rVV10 single point, 3 runs (3 atoms): from 5 s (200 k-points) to 9 s (784 k-points) on 4 vCPUs (AMD EPYC), summing to 22 s.", "r²SCAN+rVV10 relaxation, 3 runs (3 atoms): from 10 s (338 k-points, 4 steps) to 13 s (578 k-points, 4 steps) on 4 vCPUs (AMD EPYC), summing to 35 s.", "r²SCAN+rVV10 single point with band energies, 3 runs (3 atoms, 432 k-points): from 7 s (bands at 26 k-points) to 15 s (bands at 209 k-points) on 4 vCPUs (AMD EPYC), summing to 30 s.", "r²SCAN+rVV10+SOC single point with band energies (3 atoms, 200 k-points, bands at 12 k-points): 7 s on 4 vCPUs (AMD EPYC).", "Together these used 7.0 vCPU-minutes."]}}